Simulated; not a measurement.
{"formula": "CuCo11O16", "space_group": "P2/m", "property": "effective masses", "method": {"name": "r²SCAN+U without spin–orbit coupling or phonons, as the bare bands' conductivity masses, averaged over each edge's carriers at 300 K", "program": "The DFT code and BoltzTraP2 26.3.1"}, "notes": ["A carrier's mass is the harmonic mean over directions.", "The distance to the next band is the least at one k-point, among the states within 0.1 eV of the edge.", "The moments are held in their order, which a real crystal may have lost at 300 K. Another order, even of nearly the same energy, can halve or double a heavy mass.", "The calculated cell is nearly 4 copies of a smaller one. That folds the bands, so the next band can be the same one, brought from another wavevector.", "These masses can depend strongly on the U, and with the same U two codes differed by a quarter in one of our tests. Real carriers in such a crystal may hop as small polarons, which are left out.", "The remaining notes are on the crystal's structure and ground state.", "r²SCAN binds monovalent Cu in oxides too weakly against divalent Cu and the metal, by about 0.1 eV for each Cu atom in our test against measurement. So it makes Cu₂O unstable against CuO and Cu, though the real one is stable.", "r²SCAN+U can choose the wrong magnetic order, or give one to a crystal that really has none."], "caution": "Some of these results are doubtful; see the notes after them.", "values": {"electron_mass_mₑ": 5.9, "electron_masses_by_direction_mₑ": {"along b": 2.8, "at 6° from [10−1]": 10, "at 26° from [101]": 18}, "electron_density_of_states_mass_mₑ": 5.7, "effective_density_of_conduction_states_at_300_K_per_cm3": 3.4e+20, "distance_to_the_next_conduction_band_of_its_spin_eV": 0.04, "hole_mass_mₑ": 5.3, "hole_masses_by_direction_mₑ": {"along b": 2.3, "at 9° from a": 8.4, "at 9° from the normal to the ab plane": 48}, "hole_density_of_states_mass_mₑ": 5.0, "effective_density_of_valence_states_at_300_K_per_cm3": 2.8e+20, "distance_to_the_next_valence_band_of_its_spin_eV": 0.05}, "structure": {"cell": {"a": 5.741, "b": 5.727, "c": 8.098, "beta": 90.27}, "sites": [["Cu", "1a", 0, 0, 0], ["Co", "1d", 0.5, 0, 0], ["Co", "1f", 0, 0.5, 0.5], ["Co", "1h", 0.5, 0.5, 0.5], ["Co", "2m", 0.249, 0, 0.376], ["Co", "2n", 0.2496, 0.5, 0.1257], ["Co", "4o", 0.2528, 0.2506, 0.7488], ["O", "2m", 0.0328, 0, 0.7566], ["O", "2m", 0.4746, 0, 0.7634], ["O", "2n", 0.0294, 0.5, 0.736], ["O", "2n", 0.4738, 0.5, 0.7352], ["O", "4o", 0.2505, 0.2789, 0.5134], ["O", "4o", 0.2577, 0.2271, 0.9842]], "relaxed_in": "r²SCAN+U (U = 2.3 eV on Co)", "starting_structure": "a calculated one from the Materials Project"}, "ground_state": {"method": "r²SCAN+U", "program": "dft", "energy_above_hull_meV_per_atom": 5, "magnetic_order": "antiferromagnetic"}, "notes_on_the_results": {"notes": ["The gap of these bands, 1.02 eV, is well under HSE06's, 2.08, but HSE06 can overstate the gaps of such compounds, so either may be the nearer.", "The remaining notes are on the crystal's structure and ground state.", "One compound that might be among its lowest competing phases, Cu₅Co₁₉O₃₂ (structure by analogy, space group R3m, with 56 atoms in its primitive cell), went uncalculated, so the energy above the hull may be too low.", "In rougher runs, whose k-points may differ, another magnetic order lies only 3.0 meV per magnetic atom above the one that is given, and has a gap in r²SCAN+U that is about 0.3 eV narrower.", "The crystal has moments on Cu, which has no U, and in our tests on such compounds the gap in r²SCAN+U was typically a third of HSE06's."], "on_the_method": {"known_error": "We have no test on magnets or on bands as narrow as its electrons' and holes', whose masses depend strongly on the functional and the U, and whose real carriers often hop as small polarons."}}, "run_times": {"this_property": ["r²SCAN+U single point with band energies, 7 runs (56 atoms, 80 k-points, spin-polarised): from 1.8 min (bands at 39 k-points) to 5.0 min (bands at 160 k-points) on 16 vCPUs (AMD EPYC), summing to 27 min.", "BoltzTraP2, band interpolation and Boltzmann transport (56 atoms, 22 bands, 262 irreducible k-points): 6 s on 4 vCPUs (AMD EPYC).", "Together these used 7.1 vCPU-hours."]}}